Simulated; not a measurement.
{"molecule": "WO2Br", "what": "How bromodioxotungsten ionises, takes up an electron and breaks into ions, in the gas", "formula": "BrO2W", "about": "Each species is calculated as one molecule in vacuum, in its lowest form found. Molecules are chosen to fill series, and some have never been made.", "series": ["The ions of MO2Br, in the gas", "The ions of WO2X, in the gas", "The ions of WOₙBr, in the gas", "The ions of WO2Brₙ, in the gas", "Ions by the loss of O from MO2Br, in the gas", "Ions by the loss of O from WO2X, in the gas", "Ions by the loss of O from WO2Brₙ, in the gas", "Ions by the loss of Br from MO2Br, in the gas", "Ions by the loss of X from WO2X, in the gas", "Ions by the loss of Br from WOₙBr, in the gas"], "method": {"program": "PySCF 2.15.1, with density fitting. Our own code converges most of its orbitals, by direct minimisation, moves the atoms, and does some of its sums in a faster order.", "structures": "Relaxed in ωB97X-D3(BJ) and def2-TZVP (def2-SVP on C and H past 12 atoms), with core potentials beyond Kr, and with diffuse s and p functions for an anion. Differences of its forces gave the harmonic vibrations. Hirshfeld's charges and spins rest on spherical, spin-restricted Hartree–Fock atoms in their ground configurations, with fractional fillings.", "search": "A neutral's shapes, conformers and spins were searched with the learned potential OrbMol-v2, and then with DFT. Each ion was relaxed in its likely spins, first in def2-SVP, from the neutral's structure, from forms that the potential proposed and, with up to 8 atoms, from stretched and bent ones. It's the lowest form that any start reached, even if its bonds changed. Other isomers weren't searched for, and may lie lower.", "energies": "Differences of single points on those structures, with all electrons and scalar relativity (X2C), in x2c-TZVPPall with diffuse s, p and d functions (on H, x2c-TZVPall with a diffuse s). Each electronic state is the lowest found in ωB97X-D3(BJ), and the other methods start from it. Open shells are unrestricted, and so is a singlet where that was found to lower it. The main method is ωB97M-V, whose VV10 term is added after convergence, and B2GP-PLYP is a double hybrid. Each species has the spin that is lowest in ωB97M-V, unless all three other functionals put another lower. PBE0, and r²SCAN more so, tend to spread a hole or an extra electron too widely, which makes such ions too stable. An anion counts only if it holds its electron, in ωB97M-V and at its own structure, since the energy of one that doesn't depends on the basis.", "CCSD(T)": "On BHandHLYP's determinant of the same state, in x2c-QZVPPall with diffuse s to f functions (on H, x2c-TZVPPall with diffuse s and p). The empty orbitals are cut to the natural ones with fillings over about 10⁻⁴, and MP2 adds the rest. The valence is correlated, with the outer core of groups 1 to 12 and the filled d shell of groups 13 and 14. It isn't extrapolated to a complete basis.", "shared_terms": "Every method's value includes the same spin–orbit shift, from two-component X2C with Boettger's screening, in a split-valence basis, with 30% exact and 70% non-collinear Slater exchange, whose spin part is scaled where a transition metal's spin would otherwise change. In tests that scaling itself lowered a state by up to 0.14 eV (2% of an ionisation energy), and which states had it isn't recorded. The shift can also miss much of a degenerate level's lowering, which matters most in small radicals of heavy metals. Adiabatic values and thresholds are for 0 K, with the same unscaled zero-point energies. Vertical ones have none. An affinity is positive where the anion lies below the neutral.", "neutrals_whose_search_was_refined_in_PBE0-D3(BJ)_in_dft": ["WO2Br", "WO2"]}, "checks_against_measurements": ["On 24 measured vertical ionisation energies of transition metals' compounds (d⁰ and d¹⁰ halides and oxides, metallocenes and two carbonyls), ωB97M-V is off by a mean of 0.22 eV (2.3%), which passes the limit of 5% that was set beforehand, as do its trends. It had no case like this one, so this counts as unchecked.", "On 23 measured adiabatic ionisation energies of transition metals' compounds (small oxides, carbonyls, Cp compounds and three monofluorides), ωB97M-V is off by a mean of 0.22 eV (2.9%), which passes the limit of 5% that was set beforehand, as do its trends. It had no case like this one, so this counts as unchecked.", "On 36 measured adiabatic electron affinities of transition metals' compounds (mostly oxides and carbonyls, with only two halides), ωB97M-V is off by a mean of 0.20 eV (9.8%), which passes the limit of 12% that was set beforehand, as do its trends. It had no case like this one, so this counts as unchecked.", "On 14 measured vertical detachment energies (two thirds of them of metal halides' closed-shell anions), ωB97M-V is off by a mean of 0.13 eV (2.7%), but that is too few to judge. It gave no value for 1 more. Its mean signed error is -2.0%, and its largest is 0.22 eV. Its differences between related molecules are 17% off, and 5 of the 5 that are clearly not zero have the right sign. The other methods' mean errors are PBE0-D3(BJ) 11.1% on 14, r²SCAN-D4 15.0% on 14, B2GP-PLYP-D3(BJ) 5.4% on 14, CCSD(T) 1.2% on 14.", "On 16 measured thresholds of dissociative ionisation (of halomethanes, three hydrides and three carbonyls), ωB97M-V is off by a mean of 0.25 eV (2.1%), which passes the limit of 3% that was set beforehand, as do its trends. It had no case like this one, so this counts as unchecked.", "Vertical affinities and the other thresholds have no check of their own."], "check_of_the_search": "120 of these molecules, of up to 25 atoms, were drawn at random and calculated again from other starts, with twice the search. Of 63 main-group ones, 59 kept their ionisation energies and adiabatic affinity within 0.05 eV (about 0.5% of an ionisation energy), and in 1 a value changed by over 0.2 eV or only one search found the ion. Of 57 with a transition metal, 54 kept their ionisation energies and adiabatic affinity within 0.05 eV (about 0.5% of an ionisation energy), and in none a value changed by over 0.2 eV or only one search found the ion.", "check_in_a_second_code": "Psi4 1.11 repeated ωB97M-V's single points for 56 small molecules drawn at random, from its own first guess and with no search for the electronic state. Of 99 adiabatic ionisation energies and affinities, 88 agree within 0.02 eV (about 0.2% of an ionisation energy, or 1% of an affinity), and 9 differ by over 0.1 eV. In 8 of those Psi4's total energies are the higher, as they would be if it stopped in a higher state. The median difference is 0.3 meV. ", "doubts": ["Some of these results are doubtful; see the notes after them."], "ionisation": {"vertical_ionisation_energy": {"eV": {"ωB97M-V": 9.96, "PBE0-D3(BJ)": 9.91, "r²SCAN-D4": 9.85, "B2GP-PLYP-D3(BJ)": 9.62, "CCSD(T)": 9.75}, "agreement": "They agree on its sign, and span 0.34 eV (3% of ωB97M-V's).", "of_which_eV": {"spin–orbit": 0.01}}, "adiabatic_ionisation_energy": {"eV": {"ωB97M-V": 9.45, "PBE0-D3(BJ)": 9.32, "r²SCAN-D4": 9.27, "B2GP-PLYP-D3(BJ)": 9.1, "CCSD(T)": 9.28}, "agreement": "They agree on its sign, and span 0.35 eV (4% of ωB97M-V's).", "of_which_eV": {"zero-point": 0.02, "spin–orbit": -0.02}}, "the_ion's_relaxation_from_the_neutral's_structure_in_ωB97M-V_eV": -0.51, "the_orbital_that_is_emptied_in_ωB97M-V": {"percent_on": {"W 5d": 57, "W 6s": 26, "O 2p": 11}, "rms_radius_Å": 1.4, "without_that_electron_it_is_a": "singlet"}}, "attachment": {"vertical_electron_affinity": {"eV": {"ωB97M-V": 2.46, "PBE0-D3(BJ)": 2.29, "r²SCAN-D4": 2.19, "B2GP-PLYP-D3(BJ)": 2.31, "CCSD(T)": 2.4}, "agreement": "They agree on its sign, and span 0.27 eV (11% of ωB97M-V's).", "of_which_eV": {"spin–orbit": 0.05}}, "adiabatic_electron_affinity": {"eV": {"ωB97M-V": 2.63, "PBE0-D3(BJ)": 2.44, "r²SCAN-D4": 2.35, "B2GP-PLYP-D3(BJ)": 2.51, "CCSD(T)": 2.62}, "agreement": "They agree on its sign, and span 0.28 eV (11% of ωB97M-V's).", "of_which_eV": {"zero-point": 0.01, "spin–orbit": 0.04}}, "anion's_vertical_detachment_energy": {"eV": {"ωB97M-V": 2.74, "PBE0-D3(BJ)": 2.56, "r²SCAN-D4": 2.45, "B2GP-PLYP-D3(BJ)": 2.59, "CCSD(T)": 2.66}, "agreement": "They agree on its sign, and span 0.29 eV (11% of ωB97M-V's).", "of_which_eV": {"spin–orbit": 0.06}}, "the_ion's_relaxation_from_the_neutral's_structure_in_ωB97M-V_eV": -0.17, "the_extra_electron's_orbital_in_the_relaxed_anion_in_ωB97M-V": {"percent_on": {"W 5d": 62, "W 6s": 33, "O 2p": 4}, "rms_radius_Å": 1.6, "without_that_electron_it_is_a": "doublet"}}, "breaking": {"a_threshold_is": "The least energy that an electron has to bring, for two parts at rest in their lowest forms. An ion can appear later than that, since no barrier or rate of breaking is calculated, and attachment happens only at the molecule's resonances, which aren't calculated either. A negative threshold means that the step gives out energy. To break a bond into neutrals or an ion pair, an electron usually has to excite the molecule first, which can take several eV more than the energy given. Only the breaks that are listed were calculated, and another, such as one within a ligand or the loss of H2 or HX, may need less.", "breaks": [{"parts": [{"species": "WOBr", "name": "bromooxotungsten", "spins": {"WOBr": "quartet", "WOBr⁺": "triplet", "WOBr⁻": "triplet"}, "in_ωB97M-V_eV": {"adiabatic ionisation energy": 8.42, "adiabatic electron affinity": 1.99}}, {"species": "O", "name": "oxygen atom", "spins": {"O": "triplet", "O⁺": "quartet", "O⁻": "doublet"}, "in_ωB97M-V_eV": {"adiabatic ionisation energy": 13.79, "adiabatic electron affinity": 1.47}}], "thresholds": [{"bond dissociation energy at 0 K": "WO2Br → WOBr + O", "eV": {"ωB97M-V": 6.98, "PBE0-D3(BJ)": 6.92, "r²SCAN-D4": 7.32, "B2GP-PLYP-D3(BJ)": 7.31, "CCSD(T)": 7.11}, "agreement": "They agree on its sign, and span 0.40 eV (6% of ωB97M-V's).", "of_which_eV": {"zero-point": -0.09, "spin–orbit": 0.03}}, {"dissociative ionisation": "e⁻ + WO2Br → WOBr⁺ + O + 2 e⁻", "eV": {"ωB97M-V": 15.4, "PBE0-D3(BJ)": 15.32, "r²SCAN-D4": 15.66, "B2GP-PLYP-D3(BJ)": 15.57, "CCSD(T)": 15.51}, "agreement": "They agree on its sign, and span 0.34 eV (2% of ωB97M-V's).", "of_which_eV": {"zero-point": -0.08, "spin–orbit": 0.0}, "dissociation_energy_of_WO2Br⁺_into_these_in_ωB97M-V_eV": 5.95}, {"dissociative ionisation": "e⁻ + WO2Br → WOBr + O⁺ + 2 e⁻", "eV": {"ωB97M-V": 20.76, "PBE0-D3(BJ)": 20.75, "r²SCAN-D4": 21.01, "B2GP-PLYP-D3(BJ)": 20.96, "CCSD(T)": 20.61}, "agreement": "They agree on its sign, and span 0.40 eV (2% of ωB97M-V's).", "of_which_eV": {"zero-point": -0.09, "spin–orbit": 0.03}, "dissociation_energy_of_WO2Br⁺_into_these_in_ωB97M-V_eV": 11.31}, {"dissociative attachment": "e⁻ + WO2Br → WOBr⁻ + O", "eV": {"ωB97M-V": 4.99, "PBE0-D3(BJ)": 5.25, "r²SCAN-D4": 5.8, "B2GP-PLYP-D3(BJ)": 5.44, "CCSD(T)": 5.19}, "agreement": "They agree on its sign, and span 0.81 eV (16% of ωB97M-V's).", "of_which_eV": {"zero-point": -0.11, "spin–orbit": 0.0}, "dissociation_energy_of_WO2Br⁻_into_these_in_ωB97M-V_eV": 7.61}, {"dissociative attachment": "e⁻ + WO2Br → WOBr + O⁻", "eV": {"ωB97M-V": 5.51, "PBE0-D3(BJ)": 5.56, "r²SCAN-D4": 5.83, "B2GP-PLYP-D3(BJ)": 5.94, "CCSD(T)": 5.72}, "agreement": "They agree on its sign, and span 0.43 eV (8% of ωB97M-V's).", "of_which_eV": {"zero-point": -0.09, "spin–orbit": 0.03}, "dissociation_energy_of_WO2Br⁻_into_these_in_ωB97M-V_eV": 8.13}, {"ion pair": "e⁻ + WO2Br → WOBr⁺ + O⁻ + e⁻", "eV": {"ωB97M-V": 13.93, "PBE0-D3(BJ)": 13.95, "r²SCAN-D4": 14.17, "B2GP-PLYP-D3(BJ)": 14.19, "CCSD(T)": 14.11}, "agreement": "They agree on its sign, and span 0.26 eV (2% of ωB97M-V's).", "of_which_eV": {"zero-point": -0.08, "spin–orbit": 0.0}}]}, {"parts": [{"species": "WO2", "name": "tungsten dioxide", "spins": {"WO2": "singlet", "WO2⁺": "doublet", "WO2⁻": "doublet"}, "in_ωB97M-V_eV": {"adiabatic ionisation energy": 8.83, "adiabatic electron affinity": 2.18}}, {"species": "Br", "name": "bromine atom", "spins": {"Br": "doublet", "Br⁺": "triplet", "Br⁻": "singlet"}, "in_ωB97M-V_eV": {"adiabatic ionisation energy": 11.71, "adiabatic electron affinity": 3.23}}], "thresholds": [{"bond dissociation energy at 0 K": "WO2Br → WO2 + Br", "eV": {"ωB97M-V": 4.12, "PBE0-D3(BJ)": 4.27, "r²SCAN-D4": 4.35, "B2GP-PLYP-D3(BJ)": 4.3, "CCSD(T)": 4.12}, "agreement": "They agree on its sign, and span 0.23 eV (6% of ωB97M-V's).", "of_which_eV": {"zero-point": -0.03, "spin–orbit": -0.15}}, {"dissociative ionisation": "e⁻ + WO2Br → WO2⁺ + Br + 2 e⁻", "eV": {"ωB97M-V": 12.95, "PBE0-D3(BJ)": 12.98, "r²SCAN-D4": 13.05, "B2GP-PLYP-D3(BJ)": 12.89, "CCSD(T)": 12.8}, "agreement": "They agree on its sign, and span 0.25 eV (2% of ωB97M-V's).", "of_which_eV": {"zero-point": -0.02, "spin–orbit": -0.14}, "dissociation_energy_of_WO2Br⁺_into_these_in_ωB97M-V_eV": 3.5}, {"dissociative ionisation": "e⁻ + WO2Br → WO2 + Br⁺ + 2 e⁻", "eV": {"ωB97M-V": 15.83, "PBE0-D3(BJ)": 16.02, "r²SCAN-D4": 16.17, "B2GP-PLYP-D3(BJ)": 15.97, "CCSD(T)": 15.79}, "agreement": "They agree on its sign, and span 0.38 eV (2% of ωB97M-V's).", "of_which_eV": {"zero-point": -0.03, "spin–orbit": -0.2}, "dissociation_energy_of_WO2Br⁺_into_these_in_ωB97M-V_eV": 6.38}, {"dissociative attachment": "e⁻ + WO2Br → WO2⁻ + Br", "eV": {"ωB97M-V": 1.94, "PBE0-D3(BJ)": 2.17, "r²SCAN-D4": 2.26, "B2GP-PLYP-D3(BJ)": 2.34, "CCSD(T)": 2.05}, "agreement": "They agree on its sign, and span 0.40 eV (21% of ωB97M-V's).", "of_which_eV": {"zero-point": -0.05, "spin–orbit": -0.36}, "dissociation_energy_of_WO2Br⁻_into_these_in_ωB97M-V_eV": 4.57}, {"dissociative attachment": "e⁻ + WO2Br → WO2 + Br⁻", "eV": {"ωB97M-V": 0.89, "PBE0-D3(BJ)": 1.0, "r²SCAN-D4": 1.03, "B2GP-PLYP-D3(BJ)": 1.07, "CCSD(T)": 0.86}, "agreement": "They agree on its sign, and span 0.21 eV (24% of ωB97M-V's).", "of_which_eV": {"zero-point": -0.03, "spin–orbit": 0.01}, "dissociation_energy_of_WO2Br⁻_into_these_in_ωB97M-V_eV": 3.52}, {"ion pair": "e⁻ + WO2Br → WO2⁺ + Br⁻ + e⁻", "eV": {"ωB97M-V": 9.72, "PBE0-D3(BJ)": 9.72, "r²SCAN-D4": 9.72, "B2GP-PLYP-D3(BJ)": 9.66, "CCSD(T)": 9.54}, "agreement": "They agree on its sign, and span 0.18 eV (2% of ωB97M-V's).", "of_which_eV": {"zero-point": -0.02, "spin–orbit": 0.02}}]}], "notes": ["In ωB97M-V the lowest dissociative ionisation here is e⁻ + WO2Br → WO2⁺ + Br + 2 e⁻, at 12.95 eV. It's the lowest in the other methods too.", "In ωB97M-V the lowest dissociative attachment here is e⁻ + WO2Br → WO2 + Br⁻, at 0.89 eV. It's the lowest in the other methods too."]}, "structures": [{"species": "WO2Br", "spin": "doublet", "⟨S²⟩_in_ωB97M-V": 0.76, "in_ωB97X-D3(BJ)": {"parts": [{"part": "W", "count": 1, "Hirshfeld_charge_e": 0.74, "Hirshfeld_spin": 0.97}, {"part": "O", "count": 2, "distances_Å": {"W–O": 1.696}, "Hirshfeld_charge_e": -0.32, "Hirshfeld_spin": 0.01}, {"part": "Br", "count": 1, "distances_Å": {"W–Br": 2.409}, "Hirshfeld_charge_e": -0.09, "Hirshfeld_spin": 0.01}], "angles_degrees": {"Br–W–O": [120], "O–W–O": [111]}, "zero_point_energy_eV": 0.183, "harmonic_wavenumbers_cm⁻¹": "86 144 262 365 1019 1078", "atoms_Å": "W 0.000 0.000 0.000; O 1.053 -0.979 -0.901; O 0.327 1.645 -0.251; Br -0.850 -0.760 2.122"}}, {"species": "WO2Br⁺", "spin": "singlet", "spins_relaxed": ["singlet", "triplet"], "starts_relaxed": {"by the learned potential": 24, "by DFT": 9}, "in_ωB97X-D3(BJ)": {"parts": [{"part": "W", "count": 1, "Hirshfeld_charge_e": 1.19}, {"part": "O", "count": 2, "distances_Å": {"W–O": 1.666}, "Hirshfeld_charge_e": -0.18}, {"part": "Br", "count": 1, "distances_Å": {"W–Br": 2.33}, "Hirshfeld_charge_e": 0.16}], "angles_degrees": {"Br–W–O": [107], "O–W–O": [105]}, "zero_point_energy_eV": 0.206, "harmonic_wavenumbers_cm⁻¹": "200 202 325 398 1074 1131", "atoms_Å": "W 0.000 0.000 0.000; O 1.406 -0.798 -0.403; O 0.447 1.600 0.131; Br -0.591 -0.714 2.138"}}, {"species": "WO2Br⁻", "spin": "singlet", "spins_relaxed": ["singlet", "triplet"], "electronic_energies_of_other_low_spins_over_this_one_eV": {"triplet": {"ωB97M-V": 0.36, "PBE0-D3(BJ)": 0.27, "r²SCAN-D4": 0.29, "B2GP-PLYP-D3(BJ)": 0.5}}, "starts_relaxed": {"by the learned potential": 40, "by DFT": 16}, "in_ωB97X-D3(BJ)": {"parts": [{"part": "W", "count": 1, "Hirshfeld_charge_e": 0.2}, {"part": "O", "count": 2, "distances_Å": {"W–O": 1.724}, "Hirshfeld_charge_e": -0.45}, {"part": "Br", "count": 1, "distances_Å": {"W–Br": 2.479}, "Hirshfeld_charge_e": -0.29}], "angles_degrees": {"Br–W–O": [123], "O–W–O": [113]}, "zero_point_energy_eV": 0.171, "harmonic_wavenumbers_cm⁻¹": "109 126 218 336 951 1020", "atoms_Å": "W 0.000 0.000 0.000; O 0.650 -1.175 -1.080; O 0.208 1.621 -0.546; Br -1.127 -0.581 2.130"}}], "notes_on_the_results": {"doubts": ["CCSD(T) is unsure, since its triples move it by 0.68 eV for e⁻ + WO2Br → WOBr + O⁺ + 2 e⁻ (and over 0.6 eV for 1 more threshold).", "The spin–orbit shift, which is only rough for a transition metal's ions, is 0.36 eV for e⁻ + WO2Br → WO2⁻ + Br.", "The methods disagree on the spin of WOBr⁻: the singlet is lower in r²SCAN-D4, by up to 0.06 eV. The relaxed WOBr⁻ is taken as the triplet in every method.", "In ωB97M-V, WO2 is a mixture of spins (⟨S²⟩ is 0.44, against 0.00 for a pure singlet), and no energy is corrected for that.", "In the reference determinant of CCSD(T), WO2⁻ is a mixture of spins (⟨S²⟩ is 1.09, against 0.75 for a pure doublet), which makes CCSD(T) and B2GP-PLYP-D3(BJ) less sure."]}, "run_times": ["ωB97X-D3(BJ) relaxations of a neutral species, with its vibrations, and its single points in four functionals and with spin–orbit coupling, and its ions at that structure, its Hartree–Fock orbitals and its dipole in small fields, in PySCF, 5 runs (1 to 4 atoms): 18 to 802 s each on 4 vCPUs (AMD EPYC).", "CCSD(T) in a quadruple-zeta basis, in PySCF, 6 runs (4 atoms): 108 to 418 s each on 16 vCPUs (AMD EPYC, Intel Xeon).", "search over the ions' shapes, conformers and spins, with the learned potential OrbMol-v2, 3 runs (3 to 4 atoms): 17 to 28 s each on 4 vCPUs (AMD EPYC).", "ωB97X-D3(BJ) relaxations of a cation, with its vibrations, and its single points in four functionals and with spin–orbit coupling, in PySCF, 5 runs (1 to 4 atoms): 7 to 654 s each on 4 vCPUs (AMD EPYC).", "ωB97X-D3(BJ) relaxations of an anion, with its vibrations, and its single points in four functionals and with spin–orbit coupling, in PySCF, 5 runs (1 to 4 atoms): 10 to 945 s each on 4 vCPUs (AMD EPYC).", "search over shapes, conformers and spins, with the learned potential OrbMol-v2 (3 atoms): 14 s on 4 vCPUs (AMD EPYC).", "CCSD(T) in a quadruple-zeta basis, in PySCF, 9 runs (3 atoms): 171 to 585 s each on 8 vCPUs (AMD EPYC, Intel Xeon).", "CCSD(T) in a quadruple-zeta basis, in PySCF, 6 runs (1 atoms): 5 to 16 s each on 4 vCPUs (AMD EPYC)."]}